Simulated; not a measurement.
{"formula": "Ca2Ge7O16", "space_group": "P-4b2", "property": "point defect", "of": {"defect": "Ca on Ge's site", "site": ["Ge", "8i", 0.0666, 0.1875, 0.4904]}, "method": {"name": "r²SCAN supercell at one k-point, searched from several starting structures in PBEsol, corrected for its size, and set against HSE06's band edges", "program": "VASP 6.6.1, with our DFT code for the band edges and the permittivity, and pydefect 0.10.1 for the correction"}, "notes": ["The remaining notes are on the crystal's structure and ground state.", "The gap in r²SCAN is typically 20 to 30% too narrow, by our tests."], "caution": "Some of these results are doubtful; see the notes after them.", "values": {"stable_charges": null, "transition_levels": null, "formation_energy_with_fermi_level_at_valence_band_top_eV": null, "formation_energy_with_fermi_level_in_mid_gap_eV": null}, "structure": {"cell": {"a": 11.372, "c": 4.651}, "sites": [["Ca", "4g", 0.1648, 0.6648, 0], ["Ge", "2d", 0, 0.5, 0.5], ["Ge", "4g", 0.3664, 0.8664, 0], ["Ge", "8i", 0.0666, 0.1875, 0.4904], ["O", "8i", 0.001, 0.3833, 0.2519], ["O", "8i", 0.0279, 0.2806, 0.7759], ["O", "8i", 0.0678, 0.8598, 0.3387], ["O", "8i", 0.1698, 0.2343, 0.2311]], "relaxed_in": "r²SCAN", "starting_structure": "a measured one from the Crystallography Open Database"}, "ground_state": {"method": "r²SCAN", "program": "our DFT code", "energy_above_hull_meV_per_atom": 2, "magnetic_order": "none"}, "notes_on_the_results": {"notes": ["Charges from +4 to −2 were calculated, in a supercell of 100 atoms whose images lie 9.3 Å apart. There, at one mean-value k-point, away from Γ, VASP relaxed 149 defect structures with PBEsol, and then, with r²SCAN, the best at each charge that the defect held. A relaxation stops, often at its first step in the second functional, once it is predicted to gain under 4 meV more in the first or 8 meV in the second, and that gain is counted. One that runs out of steps may have up to 50 meV left. The size correction (after Kumagai and Oba) uses a static permittivity of 9.4 to 9.6 by axis. Each of three sites of Ge had its own search through the charges. The numbers here are for the site Ge3, on which the defect costs least in PBEsol at a charge of −2.", "The band edges are HSE06's, by our DFT code, 5.1 eV apart. Aligned by the mean electrostatic potential, HSE06's valence-band top lies 0.85 eV below r²SCAN's, and its conduction-band bottom 0.35 eV above r²SCAN's, whose gap is 3.86 eV with the supercell's settings. Unless it is said below, a deep level stays put while those edges move, so its depth changes by that edge's shift.", "The defect's levels aren't settled, since at a charge of +3 a run didn't finish or didn't settle.", "The study goes on without counting those runs of the defect, so none of the numbers below is settled. As the Fermi level rises through the gap, the defect's charge goes from +4 to +3, then +2, then +1, then −1, then −2. (+4/+3) lies 0.26 eV above the valence-band top and 4.79 eV below the conduction-band bottom. (+3/+2) lies 1.14 eV above the valence-band top and 3.92 eV below the conduction-band bottom. (+2/+1) lies 1.63 eV above the valence-band top and 3.42 eV below the conduction-band bottom. (+1/−1) lies 2.05 eV above the valence-band top and 3.01 eV below the conduction-band bottom. It takes more than one electron at once (negative U), and there the charge 0 lies 0.24 eV higher. (−1/−2) lies 2.05 eV above the valence-band top and 3.00 eV below the conduction-band bottom.", "At a charge of −2, it has 5 O at 2.16 to 2.53 Å, where Ge had 5 O at 1.75 to 2.60 Å. At a charge of −1, with one unpaired electron and 73% of the atoms' spin on one O, it has 5 O at 2.13 to 2.46 Å, where Ge had 5 O at 1.75 to 2.60 Å, and lies 0.4 Å off the site, and one O atom has moved 0.8 Å away from the defect's site. At a charge of +1, with one unpaired electron and 63% of the atoms' spin on one O, it has 6 O at 2.18 to 2.63 Å, where Ge had 4 O at 1.75 to 1.78 Å (of which 1 O is now 3.25 Å away), and lies 2.2 Å off the site, and one O atom has moved 2.0 Å off its site, and two O have formed a bond of 1.37 Å. At a charge of +2, it has 6 O at 2.17 to 2.65 Å, where Ge had 4 O at 1.75 to 1.78 Å (of which 1 O is now 3.23 Å away), and lies 2.5 Å off the site, and one O atom has moved 2.1 Å off its site, and two O have formed a bond of 1.41 Å. At a charge of +3, with one unpaired electron and 74% of the atoms' spin on two O, it has 4 O at 2.18 to 2.45 Å, where Ge had 4 O at 1.75 to 1.78 Å (of which 3 O are now 2.68 to 3.33 Å away), and lies 2.9 Å off the site, and one O atom has moved 2.2 Å off its site, and two O have formed a bond of 1.33 Å.", "Formation energy, not settled: 4.02 eV with the Fermi level in mid-gap (−0.10 eV at the valence-band top and −1.03 eV at the conduction-band bottom), under the conditions of growth that favour the defect most, with chemical potentials, counted from the elements at 0 K, of −6.27 eV for Ca and −3.25 eV for Ge, in equilibrium with O₂ gas at 1000 K and 1 bar, solid GeO₂ from the Materials Project and solid CaGe₂O₅ from the Materials Project. Under the conditions that favour it least, it costs 1.63 eV more. Where the energy is below zero, the defect would form until it had moved the Fermi level. These energies put the crystal 2 meV per atom above its competing phases of other formulas, which is within the functional's error, so it is taken as level with them, which narrows the chemical potentials' range or fixes them.", "At a charge of +1 the defect can capture an electron from the conduction-band bottom, which frees 2.76 eV. Its luminescence isn't settled, since its levels aren't, so these numbers are only for information. The atoms then rearrange, by 18.0 amu^½ Å in mass-weighted distance, and give 2.24 eV to phonons, so the emission peaks at 0.52 eV. Of that relaxation, 0.34 eV is the correction for the cell's size, mostly for the ions' polarisation beyond it. The motion and its forces are only those within the cell. An atom moves by 1.5 Å or more, so that distance is too long if a like site lies nearer. By the forces that set off that motion, the phonons' mean energy is 45 meV, and so the Huang–Rhys factor is 50. That makes the band 0.75 eV wide at half its height in the cold, and 0.89 eV at 300 K. The two states' parabolas cross 0.03 eV up, which is the classical barrier to capture without light. Any error in HSE06's gap passes into these energies. This capture is at the level (+1/0), 2.29 eV above the valence-band top and 2.76 eV below the conduction-band bottom. That isn't among the levels above, since the state at a charge of 0 misses being stable by 0.24 eV where it comes nearest. In that state, it has 5 O at 2.14 to 2.43 Å, where Ge had 5 O at 1.75 to 2.60 Å, and lies 0.6 Å off the site, and 2 O atoms have moved 0.9 Å off their sites, and two O have formed a bond of 1.52 Å.", "At a charge of +4 and +3 at least one starting structure didn't settle, or rearranged the whole cell, and is left out. That near the valence-band top, and at so high a charge, (+4/+3) may not lie in the gap at all, given the error of the correction for the cell's size.", "The levels on the other sites are only for information, and are from r²SCAN's energies, counted from HSE06's valence-band top. On Ge2 it costs 0.11 eV more in mid-gap, and has (+3/+2) at 0.55 eV; (+2/0) at 1.16 eV; (0/−1) unsettled at 1.24 eV; (−1/−2) at 2.43 eV. On Ge1 it costs 0.81 eV more in mid-gap, and has (0/−2) at 2.20 eV.", "At a charge of +1, +2 and +3 it has moved so far that it is really an interstitial beside a vacancy. This Ca has no valence electron left to give once the defect's charge is −2, so at +2 the further holes are on the host's atoms. Only the nearest neighbours are listed, so longer bonds may be left out. An element's sites are numbered in the order in which the structure lists them."], "on_the_method": {"known_error": "This sort of defect wasn't checked systematically, but donors' levels deeper than 0.1 eV were 0.4 eV from measured ones on average, and anion vacancies' 0.6 eV; formation energies were 0.5 eV off for Schottky and Frenkel pairs, nearly all in halides, and a like calculation of neutral oxygen vacancies was 0.8 eV off."}}, "run_times": {"this_property": ["Our DFT code, r²SCAN single point (50 atoms, 16 k-points): 20 s on 4 vCPUs (AMD EPYC).", "Our DFT code, HSE06 single point with band energies (50 atoms, 8 k-points, bands at 3 k-points): 2.9 min on 16 vCPUs (AMD EPYC).", "Our DFT code, r²SCAN single point with band energies (50 atoms, 32 k-points, bands at 4 k-points): 15 s on 16 vCPUs (AMD EPYC).", "Our DFT code, r²SCAN DFPT Γ-point phonons, permittivity and Born charges with their ground state (50 atoms, 16 k-points, further k-points of its own for the field's response): 3.5 min on 16 vCPUs (AMD EPYC).", "pydefect, finite-size charge corrections, 143 runs: 2 to 5 s each on 4 vCPUs, summing to 5.3 min.", "Its runs, timed or not, include those on the perfect crystal, and any on an element, but not those behind its hull of competing phases."]}}